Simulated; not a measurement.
{"formula": "C15H18O3S2", "space_group": "Cc", "property": "band gap", "method": {"name": "HSE06, without phonons or spin–orbit coupling, but for the values that name the coupling", "program": "dft", "known_error": ""}, "notes": ["Coordinates of k are in the reciprocal axes of the conventional cell."], "values": {"band_gap_eV": 3.47, "gap_type": "direct", "valence_top_at": "zone-boundary point k = (0.5, 0.5, −0.5)", "conduction_bottom_at": "zone-boundary point k = (0.5, 0.5, −0.5)", "least_direct_gap_eV": 3.47, "band_gap_with_spin_orbit_eV": 3.47}, "structure": {"cell": {"a": 7.744, "b": 15.068, "c": 12.598, "beta": 103.39}, "sites": [["C", "4a", 0, 0.0221, 0], ["C", "4a", 0.0363, 0.106, 0.9396], ["C", "4a", 0.0643, 0.3321, 0.7931], ["C", "4a", 0.0968, 0.2799, 0.9879], ["C", "4a", 0.0978, 0.1807, 0.0233], ["C", "4a", 0.1598, 0.2958, 0.8853], ["C", "4a", 0.1789, 0.088, 0.776], ["C", "4a", 0.1892, 0.0877, 0.8862], ["C", "4a", 0.2211, 0.3314, 0.0803], ["C", "4a", 0.3489, 0.2805, 0.8823], ["C", "4a", 0.3612, 0.0622, 0.9467], ["C", "4a", 0.3908, 0.306, 0.7902], ["C", "4a", 0.3681, 0.3691, 0.3548], ["C", "4a", 0.4076, 0.1842, 0.4789], ["C", "4a", 0.4752, 0.0436, 0.8819], ["H", "4a", 0.0668, 0.1044, 0.7106], ["H", "4a", 0.1109, 0.4786, 0.4059], ["H", "4a", 0.1188, 0, 0.0583], ["H", "4a", 0.1687, 0.3276, 0.1531], ["H", "4a", 0.2259, 0.4011, 0.0578], ["H", "4a", 0.261, 0.3532, 0.3945], ["H", "4a", 0.355, 0.3038, 0.0994], ["H", "4a", 0.3112, 0.2105, 0.4092], ["H", "4a", 0.3268, 0.4257, 0.3008], ["H", "4a", 0.3626, 0.2007, 0.5523], ["H", "4a", 0.3985, 0.0569, 0.0348], ["H", "4a", 0.3888, 0.313, 0.3051], ["H", "4a", 0.4101, 0.1122, 0.4712], ["H", "4a", 0.4425, 0.2507, 0.9505], ["H", "4a", 0.3977, 0.4653, 0.545], ["H", "4a", 0.4264, 0.1485, 0.2706], ["H", "4a", 0.4564, 0.4694, 0.9403], ["H", "4a", 0.5147, 0.3033, 0.7646], ["O", "4a", 0.1448, 0.1633, 0.1197], ["O", "4a", 0.1452, 0.2937, 0.605], ["O", "4a", 0.2173, 0.4435, 0.6817], ["S", "4a", 0.1993, 0.3494, 0.7008], ["S", "4a", 0.3753, 0.0577, 0.7467]], "relaxed_in": "r²SCAN+rVV10", "starting_structure": "a measured one from the Crystallography Open Database"}, "ground_state": {"method": "r²SCAN+rVV10", "program": "dft", "energy_above_hull_meV_per_atom": 212, "band_gap_eV": 2.59, "magnetic_order": "none"}, "notes_on_the_results": {"notes": ["Spin–orbit coupling doesn't change the gap in r²SCAN on this structure, and so is taken not to change HSE06's.", "The remaining notes are on the crystal's structure and ground state.", "Its volume ends 7% smaller than in the measured structure from which it began. The calculation leaves out thermal and zero-point expansion."]}, "run_times": {"this_property": ["HSE06 single point with band energies (76 atoms, 12 k-points, bands at 4 k-points): 56 s on 32 vCPUs (Intel Xeon).", "r²SCAN single point, 2 runs (76 atoms): 18 s (12 k-points) and 73 s (75 k-points) on 16 vCPUs (Intel Xeon).", "r²SCAN single point with band energies, 2 runs (76 atoms, 12 k-points): 39 s (bands at 30 k-points) and 92 s (bands at 64 k-points) on 16 vCPUs (Intel Xeon).", "r²SCAN+SOC single point with band energies (76 atoms, 12 k-points, with a search for the band edges over many further k-points): 5.0 min on 16 vCPUs (Intel Xeon).", "Together these used 2.8 vCPU-hours.", "Of these, the runs added for a study of the band edges with spin–orbit coupling (methods run: r²SCAN, r²SCAN+SOC) used 2.3 vCPU-hours.", "A calculation may also rest on runs that weren't added for it."]}}